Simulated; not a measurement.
{"formula": "C19H13BrO", "space_group": "P-1", "property": "orbital make-up of the electronic states", "method": {"name": "r²SCAN+rVV10, with Löwdin's projections of the states", "program": "our DFT code", "known_error": "In our tests on 61 crystals, our DFT code and VASP agreed within 0.05 eV on a centre and 1 point on a share nine times in ten, but another choice of orbitals often changes a share by 10 to 60% of itself, and typically moves a centre by 0.1 eV, or by 0.3 for an early metal's d and 0.7 for a metal's p."}, "notes": ["Our DFT code projects the states on free atoms' orbitals, made orthogonal by Löwdin's method, and our own script averages over energy, so counts and shares are approximate.", "A shell's centre is the mean energy of the middle 80% of its filled states, over all its element's atoms, and its marks are the means around their 10% and 90% points. Its count includes its share of the bonds, so a formally empty shell has one too.", "What a shell has below the lowest energy that is counted, as in the 2s bands of N, O and F, is left out, so its count can be short.", "Energies are from the valence-band top, and states are counted down to −12 eV. A shell may have gaps between its marks, so its centre is a mean and needn't be a level. Weight in a distant band can pull a mark far out, and the centre too.", "The shares of the highest filled and the lowest empty state are means over any states that are degenerate with them. Those within 0.3 eV can differ, since a flatter band nearby can outweigh that state.", "The rest of the states lies in shells that aren't named, such as most elements' outer s, or in no orbital, as between the atoms.", "These states are calculated without spin–orbit coupling, which would split Br 4p.", "The remaining notes are on the crystal's structure and ground state.", "In a crystal of molecules, the gap in r²SCAN+rVV10 was typically 35 to 45% narrower than by G₀W₀ in our tests."], "structure": {"cell": {"a": 5.783, "b": 7.151, "c": 16.662, "alpha": 87.58, "beta": 85.24, "gamma": 89.51}, "sites": [["C", "2i", 0.024, 0.2259, 0.4923], ["C", "2i", 0.0431, 0.6836, 0.2853], ["C", "2i", 0.0595, 0.4162, 0.8688], ["C", "2i", 0.0801, 0.2853, 0.5728], ["C", "2i", 0.0865, 0.7364, 0.3631], ["C", "2i", 0.154, 0.6696, 0.1421], ["C", "2i", 0.1744, 0.2022, 0.3521], ["C", "2i", 0.1745, 0.4005, 0.7262], ["C", "2i", 0.2048, 0.717, 0.2177], ["C", "2i", 0.2175, 0.2017, 0.4301], ["C", "2i", 0.2201, 0.4506, 0.8045], ["C", "2i", 0.2716, 0.2053, 0.2062], ["C", "2i", 0.2968, 0.3656, 0.5851], ["C", "2i", 0.292, 0.9462, 0.7752], ["C", "2i", 0.34, 0.4256, 0.6594], ["C", "2i", 0.3407, 0.1677, 0.284], ["C", "2i", 0.3604, 0.9098, 0.8527], ["C", "2i", 0.4208, 0.1662, 0.1397], ["C", "2i", 0.4373, 0.908, 0.7075], ["H", "2i", -0.0031, 0.2312, 0.338], ["H", "2i", 0.0952, 0.4581, 0.9282], ["H", "2i", 0.1022, 0.2658, 0.1986], ["H", "2i", 0.1225, 0.0072, 0.7685], ["H", "2i", 0.2517, 0.7979, 0.3732], ["H", "2i", 0.2786, 0.6964, 0.0907], ["H", "2i", 0.2455, 0.94, 0.9053], ["H", "2i", 0.3689, 0.7822, 0.2266], ["H", "2i", 0.3845, 0.5156, 0.8129], ["H", "2i", 0.3917, 0.1822, 0.4488], ["H", "2i", 0.3796, 0.9385, 0.648], ["H", "2i", 0.4299, 0.3806, 0.5356], ["H", "2i", 0.5045, 0.4902, 0.6681], ["O", "2i", 0.178, 0.8041, 0.5214], ["Br", "2i", 0.3199, 0.2191, 0.0353]], "relaxed_in": "r²SCAN+rVV10", "starting_structure": "a measured one from the Crystallography Open Database"}, "values": {"filled_shells": {"C 2p": {"electrons_per_atom": 2.8, "centre_eV": -4.76, "lower_mark_eV": -9.4, "upper_mark_eV": -1.0}, "H 1s": {"electrons_per_atom": 0.7, "centre_eV": -5.79, "lower_mark_eV": -9.7, "upper_mark_eV": -3.0}, "O 2p": {"electrons_per_atom": 4.6, "centre_eV": -3.01, "lower_mark_eV": -6.3, "upper_mark_eV": -0.4}, "Br 4p": {"electrons_per_atom": 5.0, "centre_eV": -2.57, "lower_mark_eV": -5.7, "upper_mark_eV": -1.1}}, "shares_within_0.3_eV_of_the_valence_band_top_percent": {"C 2p": 93, "O 2p": 6, "the rest": 1}, "shares_within_0.3_eV_of_the_conduction_band_bottom_percent": {"C 2p": 82, "O 2p": 14, "the rest": 3}, "shares_of_the_highest_filled_state_percent": {"C 2p": 96, "O 2p": 2, "Br 4p": 1, "the rest": 1}, "shares_of_the_lowest_empty_state_percent": {"C 2p": 86, "O 2p": 10, "the rest": 4}}, "ground_state": {"method": "r²SCAN+rVV10", "program": "our DFT code", "energy_above_hull_meV_per_atom": 197, "magnetic_order": "none"}, "run_times": {"this_property": ["Our DFT code, r²SCAN+rVV10 single point with density of states (68 atoms, 60 k-points, 320-point k-mesh for the density of states): 8.5 min on 16 vCPUs (Intel Xeon)."]}}